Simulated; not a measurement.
{"formula": "Cr2GeC", "space_group": "P6_3/mmc", "property": "the elastic constants, and the bulk, shear and Young's moduli", "method": {"name": "small strains, starting from the crystal as relaxed in BEEF-vdW", "program": "VASP 6.6.1", "run_in": "BEEF-vdW", "as_run": ["VASP strained the relaxed crystal, in BEEF-vdW."], "in_general": "The cell is strained slightly along each independent direction, its atoms are relaxed, and the elastic constants are read from the stresses, in the ground state's own method and magnetic order. The moduli are Hill's means for a dense polycrystal at 0 K. They say how a perfect crystal gives at first, and nothing of when it yields or breaks. Our DFT code, VASP or ABINIT gives the forces and stresses, and our own scripts fit the constants to them. Outside our DFT code they also relax the atoms, and they correct VASP's stress for its cutoff."}, "notes": ["VASP strained the relaxed crystal, in BEEF-vdW."], "structure": {"cell": {"a": 2.957, "c": 12.045}, "sites": [["Cr", "4f", "1/3", "2/3", 0.5863], ["Ge", "2c", "1/3", "2/3", 0.25], ["C", "2a", 0, 0, 0]], "relaxed_in": "BEEF-vdW", "starting_structure": "a calculated one from the Materials Project"}, "values": {"bulk_modulus_in_GPa": 170, "shear_modulus_in_GPa": 89, "Young's_modulus_in_GPa": 228}, "notes_on_the_results": {"notes": ["Elastic constants in GPa (atoms relaxed under strains of about 2%, x along a and y in the plane of a and b, averaged over magnetic domains): C₁₁ = 272, C₁₂ = 122, C₁₃ = 109, C₃₃ = 311, C₄₄ = 102.", "A polycrystal, by Hill's mean: bulk modulus 170 GPa, shear modulus 89.2 GPa, Young's modulus 228 GPa, Poisson's ratio 0.28."]}, "run_times": {"this_calculation": ["The learned potential PET-OMat, finite-difference Hessian to precondition DFT's relaxation, 7 runs (16 atoms): 8 s each on 4 vCPUs (Intel Xeon), summing to 56 s.", "VASP, BEEF-vdW relaxation in a fixed cell for the elastic constants, 7 runs (16 atoms, 1,100 k-points, spin-polarised): from 28 min (2 steps) to 2.8 h (3 steps) on 32 vCPUs, summing to 11 h.", "Together these used 350 vCPU-hours."]}}